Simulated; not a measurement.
{"formula": "SrSm2Al2O7", "space_group": "I4/mmm", "property": "electric field gradients and quadrupole couplings", "method": {"name": "r²SCAN", "program": "our DFT code", "known_error": "In our tests on 74 crystals, 83 quadrupole couplings of various elements lay typically 10% from the measured ones, and within 25% four times in five, though small ones can be far off."}, "notes": ["The gradients are for atoms at rest. Vzz is the tensor's principal value of largest size. A coupling is the size of eQVzz/h, for the isotope's tabulated quadrupole moment Q (Stone, IAEA, INDC(NDS)-0833, 2021). A site's number counts its element's sites in the structure's order.", "Any hyperfine field from the 4f moments of Sm is left out.", "The remaining notes are on the crystal's structure and ground state.", "Sm is calculated as trivalent, with its 4f electrons held in the core, so their moment and levels are left out. Its PAW file is pslibrary's, regenerated with an added f projector that was set by agreement with VASP.", "The gap in r²SCAN is usually too narrow, but the 4f levels that are left out, above all Pr's and Tb's, can really lie inside a wide gap, and make the real one narrower still."], "values": {"sites": {"Sr": {"Vzz_1e21_V_per_m2": 4.31, "asymmetry": 0.0, "isotope": "87Sr", "quadrupole_coupling_size_MHz": 31.8, "highest_NQR_line_MHz": 5.3}, "Sm": {"Vzz_1e21_V_per_m2": null}, "Al": {"Vzz_1e21_V_per_m2": 1.61, "asymmetry": 0.0, "Vzz_axis": "along c (towards a neighbouring O)", "isotope": "27Al", "quadrupole_coupling_size_MHz": 5.71, "highest_NQR_line_MHz": 1.71}, "O1": {"Vzz_1e21_V_per_m2": 4.16, "asymmetry": 0.0, "isotope": "17O", "quadrupole_coupling_size_MHz": 2.58, "highest_NQR_line_MHz": 0.773}, "O2": {"Vzz_1e21_V_per_m2": -1.35, "asymmetry": 0.0, "isotope": "17O", "quadrupole_coupling_size_MHz": 0.835, "highest_NQR_line_MHz": 0.251}, "O3": {"Vzz_1e21_V_per_m2": 2.66, "asymmetry": 0.42, "isotope": "17O", "quadrupole_coupling_size_MHz": 1.65, "highest_NQR_line_MHz": 0.478}}}, "structure": {"cell": {"a": 3.71, "c": 19.926}, "sites": [["Sr", "2a", 0, 0, 0], ["Sm", "4e", 0, 0, 0.1811], ["Al", "4e", 0, 0, 0.4065], ["O", "2b", 0, 0, 0.5], ["O", "4e", 0, 0, 0.2973], ["O", "8g", 0, 0.5, 0.103]], "relaxed_in": "r²SCAN", "starting_structure": "a calculated one from the Open Quantum Materials Database"}, "ground_state": {"method": "r²SCAN", "program": "our DFT code", "energy_above_hull_meV_per_atom": 0, "magnetic_order_without_4f_moments": "none"}, "notes_on_the_results": {"notes": ["In 10²¹ V/m², Vzz comes out as −17.6 (asymmetry 0.00) at Sm. That isn't given as a value, since the 4f electrons are frozen as a round shell, which leaves out their own gradient.", "By Löwdin's projections, Al's p orbital along the axis of Vzz holds 0.45 electrons, and the two across it 0.46 each on average. These counts move charge from anions to cations, so they compare only between sites with like neighbours, and to about 0.03 electron. In our tests an imbalance of under 0.2 electron followed the gradient poorly."]}, "run_times": {"this_property": ["Our DFT code, r²SCAN single point with electric field gradients (12 atoms, 288 k-points): 8 s on 4 vCPUs (AMD EPYC).", "Our DFT code, r²SCAN single point (12 atoms, 288 k-points): 7 s on 4 vCPUs (AMD EPYC).", "Together these used 60 vCPU-seconds."]}}